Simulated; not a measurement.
{"formula": "Y3MgIr2PtZn2", "space_group": "Amm2", "property": "relaxed structure and formation energy", "method": {"name": "r²SCAN", "program": "our DFT code", "known_error": "On alloys and other crystals with few anions or none in our tests, it missed measured formation enthalpies by 0.05 eV per atom and volumes by 1.5% on average. Its competing phases and elements may have used any of our builds. Put on one zero, their energies agreed within 0.13 meV per atom in nine of ten, but about one magnetic run in fifty ended in another state."}, "notes": ["A learned potential took the relaxation's first steps, and DFT finished it. No distortion of lower symmetry was looked for, except any that an order of spins or orbitals brings, so the crystal may be unstable against one.", "The values with spin–orbit coupling rest on a further run, with no atom moved. All the others leave it out. In our tests on six compounds, our DFT code and VASP differed by 0.01 eV per atom on average in the coupling's effect on the formation energy.", "The hull is built from a list of measured and predicted phases of these elements, in the same method. Most of those were relaxed by a learned potential and then loosely by DFT, which in a few left the potential's cell as it was.", "In our tests the cohesive energies of 22 transition metals missed by 0.4 eV per atom on average, and a compound carries its elements' errors in proportion.", "The states at the Fermi level are averaged over about 0.1 eV.", "A label such as Y1 counts that element's sites, in the structure's order.", "The formation energy is relative to hcp Y (ferromagnetic in r²SCAN, unlike the real metal; the moments lower that metal by about 40 meV per Y atom), hcp Mg, fcc Ir, fcc Pt and hcp Zn.", "Our list of phases has no other structure of this formula, so none was compared."], "structure": {"cell": {"a": 3.921, "b": 12.486, "c": 7.193}, "sites": [["Y", "2a", 0, 0, 0], ["Y", "4d", 0, 0.2106, 0.3958], ["Mg", "2b", 0.5, 0, 0.358], ["Ir", "4e", 0.5, 0.1659, 0.1013], ["Pt", "2a", 0, 0, 0.6064], ["Zn", "4e", 0.5, 0.1278, 0.7213]], "relaxed_in": "r²SCAN", "before_relaxation": {"source": "a calculated one from the Open Quantum Materials Database", "space_group": "Amm2", "cell": {"a": 3.967, "b": 12.529, "c": 7.222}, "sites": [["Y", "2a", 0, 0, 0], ["Y", "4d", 0, 0.2102, 0.3932], ["Mg", "2b", 0.5, 0, 0.355], ["Ir", "4e", 0.5, 0.1661, 0.0987], ["Pt", "2a", 0, 0, 0.6015], ["Zn", "4e", 0.5, 0.127, 0.7204]]}}, "values": {"formation_energy_eV_per_atom": -0.83, "energy_above_hull_meV_per_atom": 8, "cohesive_energy_eV_per_atom": 4.94, "band_gap_eV": 0.0, "states_at_fermi_level_per_eV_per_atom": 0.59, "unenhanced_sommerfeld_coefficient_mJ_per_K2_per_mol_of_atoms": 1.39, "density_g_per_cm3": 9.44, "volume_Å3_per_atom": 19.56, "magnetic_order": "none", "formation_energy_with_spin_orbit_eV_per_atom": -0.808, "band_gap_with_spin_orbit_eV": 0.0, "states_at_fermi_level_with_spin_orbit_per_eV_per_atom": 0.56, "dimensions_of_bonding": 3, "is_polar": true, "nearest_neighbours_Å": {"Mg–Pt": 2.65, "Pt–Zn": 2.66, "Ir–Zn": 2.72, "Y–Pt": 2.83, "Y–Ir": 2.9}, "neighbours": {"Y1": "1 Pt at 2.83 Å, 4 Ir at 2.94 Å, 4 Zn at 3.23 Å, 2 Mg at 3.24 Å and 2 Y at 3.69 Å", "Y2": "4 Ir (2 at 2.90 and 2 at 2.94 Å), 1 Pt at 3.03 Å, 4 Zn (2 at 3.08 and 2 at 3.22 Å), 2 Mg at 3.29 Å and 3 Y (1 at 3.69 and 2 at 3.73 Å)", "Mg": "2 Pt at 2.65 Å, 2 Ir at 2.77 Å, 2 Zn at 3.06 Å and 6 Y (2 at 3.24 and 4 at 3.29 Å)", "Ir": "2 Zn at 2.72 and 2.77 Å, 1 Mg at 2.77 Å and 6 Y (2 at 2.90 and 4 at 2.94 Å)", "Pt": "2 Mg at 2.65 Å, 4 Zn at 2.66 Å and 3 Y (1 at 2.83 and 2 at 3.03 Å)", "Zn": "2 Pt at 2.66 Å, 2 Ir at 2.72 and 2.77 Å, 1 Mg at 3.06 Å, 6 Y (2 at 3.08, 2 at 3.22 and 2 at 3.23 Å) and 1 Zn at 3.19 Å"}, "shortest_distances_of_other_pairs_Å": {"Mg–Mg": 3.92, "Ir–Ir": 3.92, "Pt–Pt": 3.92}, "lowest_mixture_of_other_formulas": [{"formula": "YIrZn", "space_group": "Pnma", "share_of_atoms": 0.667, "formation_energy_eV_per_atom": -0.75, "structure_is_by_analogy": true}, {"formula": "YMgPt", "space_group": "Pnma", "share_of_atoms": 0.333, "formation_energy_eV_per_atom": -1.016, "structure_is_from": "our own calculations"}], "energy_above_that_mixture_meV_per_atom": 8}, "notes_on_the_results": {"notes": ["No lower state came from starting with parallel spins."]}, "run_times": {"relaxation_and_ground_state": ["The learned potential PET-MAD, first guess at the structure, which DFT may not use (9 atoms): 14 s on 4 vCPUs (AMD EPYC).", "Our DFT code, r²SCAN single point, 5 runs (9 atoms): from 14 s (180 k-points, light settings) to 37 s (540 k-points) on 4 vCPUs (AMD EPYC), summing to 2.2 min.", "Our DFT code, r²SCAN relaxation (9 atoms, 224 k-points, 6 steps): 17 s on 16 vCPUs (AMD EPYC).", "Our DFT code, r²SCAN single point with band energies (9 atoms, 240 k-points, bands at 226 k-points): 14 s on 16 vCPUs (AMD EPYC).", "Our DFT code, r²SCAN single point with density of states (9 atoms, 128 k-points, 1,024-point k-mesh for the density of states): 11 s on 16 vCPUs (AMD EPYC).", "Our DFT code, r²SCAN+SOC single point with density of states (9 atoms, 128 k-points, 1,024-point k-mesh for the density of states): 39 s on 16 vCPUs (AMD EPYC).", "Together these used 31 vCPU-minutes."]}}